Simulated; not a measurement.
{"material": "amorphous Ta₆₁Si₃₉ oxide", "family": "optical oxide films and glasses", "design": {"base": "Ta", "second": "Si", "second_percent": 39, "third": null, "third_percent": 0, "fourth": null, "fourth_percent": 0}, "nominal_atomic_percent": {"O": 69.74, "Si": 11.8, "Ta": 18.46}, "method": "The learned potential PET-MAD-S 1.6 cooled 6 melts of about 98 atoms (starting temperature 4200 to 4500 K) at 93 to 99 K/ps, with its pressure corrected to DFT's, to 45% of their starting temperature, and then to 300 K in a few ps. r²SCAN+rVV10 then relaxed each glass's atoms and volume at 0 K. Springs kept the hot anions from pairing. So fast a quench leaves more disorder than a real glass has, and the composition may really crystallise or unmix. VASP then calculated the cells in r²SCAN+rVV10 at one k-point, without spin. A cell counts as relaxed if no force is over 0.15 eV/Å. A learned potential proposes how the ions follow a strain or a field, and directions in which it slides are pinned. That can leave one cell's modulus a fifth too high. The moduli are Voigt's averages, an upper bound. Neighbours are counted within 1.32 times the cation's usual distance to its three nearest anions, and their means are over the cations. The mean bond length averages each kind of bond's median. The formation energy is from the elements' crystals and molecules, whose runs had their own cutoff and k-meshes, with no correction. The electrons' responses are plain r²SCAN's. The spectrum is of independent electrons on a finer mesh, with the empty bands raised by HSE06's shift. Tauc's line is fitted where α is 30,000 to 200,000 per cm, and no gap is given where it ends well below the cells' lowest transitions. The index is at 633 nm, from ε∞ in a finite field, with that spectrum's dispersion.", "check_against_measurements": {"summary": "Against measurements on dense films and bulk glasses of oxides and oxynitrides, this method's mean error, and its root-mean-square error in a change, were: density 1% low and 5% (45 cases); Young's modulus 18% low and 21% (29 cases); index 1% high and 3% (34 cases); dielectric constant κ 3% low and 37% (76 cases); Tauc gap 13% low and 23% (31 cases, and 1 with no value). Over amorphous materials of all sorts, they were 1% high and 2% for 50 bond lengths, and 1% high and 13% for 53 coordination numbers. No formation energy or thermal conductivity was compared.", "properties": {"density": {"bar": "met", "least_change_taken_as_resolved": "12%"}, "Young's modulus": {"bar": "missed, with an error in a change of 21% (23% among films), against a bar of 11% and 64% for predicting no change", "least_change_taken_as_resolved": "26%"}, "refractive index": {"bar": "missed, with an error in a change of 4.1% among films, against a bar of 3.5% and 19% for predicting no change", "least_change_taken_as_resolved": "7%"}, "dielectric constant κ": {"bar": "missed, with an error in a change of 37% (45% among films), against a bar of 15% and 90% for predicting no change", "least_change_taken_as_resolved": "57%"}, "Tauc gap": {"bar": "missed, with an error in a change of 23%, against a bar of 9% and 39% for predicting no change", "least_change_taken_as_resolved": "26%"}, "mean bond length": {"bar": "missed, with an error in a change of 2.7% among films, against a bar of 2% and 22% for predicting no change", "least_change_taken_as_resolved": "4%"}, "mean coordination number": {"bar": "missed, with an error in a change of 13% (15% among films), against a bar of 10% and 69% for predicting no change", "least_change_taken_as_resolved": "17%"}}}, "density_g_per_cm3": {"mean": 5.426, "standard_error": 0.079, "cells": 6}, "youngs_modulus_gpa": {"mean": 77.921, "standard_error": 3.496, "cells": 6}, "refractive_index": {"mean": 1.84, "standard_error": 0.016, "cells": 4}, "static_dielectric_constant": {"mean": 10.201, "standard_error": 0.487, "cells": 4}, "tauc_gap_ev": {"mean": 4.934, "standard_error": 0.018, "cells": 4}, "mean_coordination": {"mean": 4.87, "standard_error": 0.03, "cells": 6}, "mean_bond_length_angstrom": {"mean": 1.834, "standard_error": 0.003, "cells": 6}, "formation_energy_ev_per_atom": {"mean": -2.99, "standard_error": 0.006, "cells": 6}, "reuss_lower_bound_on_youngs_modulus_gpa": 66.996, "neighbours": {"O": {"Si": {"number": 0.679, "median_distance_angstrom": 1.622}, "Ta": {"number": 1.434, "median_distance_angstrom": 1.935}}, "Si": {"O": {"number": 4.014, "median_distance_angstrom": 1.622}}, "Ta": {"O": {"number": 5.417, "median_distance_angstrom": 1.935}}}, "spectrum": {"note": "Near and below the gap it includes the defect states that so fast a quench leaves.", "photon_energy_ev": [3.9, 4.4, 4.9, 5.4, 5.9, 6.4, 6.9, 7.4, 7.9], "epsilon_2": [0.0, 0.001, 0.034, 0.446, 1.72, 3.165, 3.663, 3.486, 3.177]}, "notes_on_the_results": {"remarks": ["HSE06's highest filled and lowest empty levels at Γ, which may be a defect's, lie 5.25, 4.26, 4.78, 5.05 eV apart in the cells. It puts the six levels on each side of the gap 1.10 eV further apart, on average, than r²SCAN does.", "Tauc's line is fitted to the cells' mean r²SCAN spectrum of independent electrons, raised by that much, where α is 30,000 to 200,000 cm⁻¹. α first reaches 10,000 cm⁻¹ at 5.05 eV and 100,000 cm⁻¹ at 5.60 eV.", "The cells' own indices are 1.793, 1.852, 1.871, 1.842, and those cells' mean density is 5.392 g/cm³."]}, "run_times": ["melt and quench on the learned potential PET-MAD-S 1.6 (with VASP's single points, to correct its pressure), 6 runs (96 to 99 atoms): 4,635 to 9,447 s each on 4 vCPUs (AMD EPYC).", "r²SCAN+rVV10 relaxation in VASP, 6 runs (96 to 99 atoms): 277 to 2,237 s each on 16 vCPUs (AMD EPYC, Intel Xeon).", "r²SCAN response to a field in VASP, 4 runs (96 to 99 atoms): 1,302 to 2,199 s each on 16 vCPUs (AMD EPYC, Intel Xeon).", "r²SCAN+rVV10 force constants in VASP, 4 runs (96 to 99 atoms): 519 to 772 s each on 16 vCPUs (AMD EPYC, Intel Xeon).", "r²SCAN+rVV10 elastic constants in VASP, 6 runs (96 to 99 atoms): 860 to 1,251 s each on 16 vCPUs (AMD EPYC, Intel Xeon).", "HSE06 levels in VASP, 4 runs (96 to 99 atoms): 177 to 342 s each on 16 vCPUs (AMD EPYC, Intel Xeon).", "r²SCAN optical spectrum in VASP, 4 runs (96 to 99 atoms): 544 to 957 s each on 16 vCPUs (AMD EPYC, Intel Xeon).", "r²SCAN response to a field in VASP (again, by damped steps, as the Born charges had missed their sum rule), 2 runs (96 to 99 atoms): 2,467 to 2,967 s each on 16 vCPUs (Intel Xeon)."]}